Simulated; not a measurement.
{"formula": "Dy3Ga2", "space_group": "I4/mcm", "property": "Bader charges", "method": {"name": "r²SCAN, with Bader's analysis of the density", "program": "our DFT code", "known_error": "In our tests on ten compounds of lanthanides with 4f in the core, our DFT code's charge on the lanthanide was 0.03 to 0.08 e higher than VASP's, and no other element's differed by more."}, "notes": ["Sites are numbered by element in the order of the structure's list, and are given only where an element's atoms differ by 0.05 e or more.", "A Bader charge is not an oxidation state: in a salt it's usually smaller, and in an alloy it also counts how the atoms share the space.", "Our own script averages the atoms' charges, and gives any maximum of the density on a bond between two like atoms of a non-metal or metalloid to those atoms.", "Electrons between the atoms, as in an electride, count as an atom's unless the density has a maximum there.", "The remaining notes are on the crystal's structure and ground state.", "Dy is calculated as trivalent, with its 4f electrons held in the core, so their moment and levels are left out. Its PAW file is pslibrary's, regenerated with an added f projector that was set by agreement with VASP."], "caution": "The crystal's structure or ground state is in some doubt; see the notes after the results.", "values": {"mean_charges_e": {"Dy": 1.3, "Ga": -1.95}, "charges_of_unlike_sites_e": {"Dy1": 1.19, "Dy2": 1.24, "Dy3": 1.34, "Ga1": -1.9, "Ga2": -2.06, "Ga3": -2.21, "Ga4": -1.8}, "mean_basin_volumes_Å3": {"Dy": 20.0, "Ga": 32.0}}, "structure": {"cell": {"a": 11.595, "c": 14.758}, "sites": [["Dy", "8g", 0, 0.5, 0.1475], ["Dy", "8h", 0.1673, 0.6673, 0], ["Dy", "32m", 0.0678, 0.202, 0.1354], ["Ga", "4a", 0, 0, 0.25], ["Ga", "4c", 0, 0, 0], ["Ga", "8h", 0.3831, 0.8831, 0], ["Ga", "16l", 0.1781, 0.6781, 0.2012]], "relaxed_in": "r²SCAN", "starting_structure": "a calculated one from the Materials Project"}, "ground_state": {"method": "r²SCAN", "program": "our DFT code", "energy_above_hull_meV_per_atom": 0, "magnetic_order_without_4f_moments": "ferromagnetic", "kind_of_order_is_decided_in_this_method": false}, "notes_on_the_results": {"notes": ["The remaining notes are on the crystal's structure and ground state.", "Learned potentials relaxed some other structures of this formula and put them higher, and DFT didn't calculate them, so one may still be lower.", "The magnetic order is undecided, since a rougher run with opposed spins, which are slight within the atomic spheres, ended near or below parallel spins and wasn't followed up. DFT often gives a metal weak moments, outside its 4f shells, that the real one lacks, so this one's may not be real. In the real crystal, ordered 4f spins can induce such weak moments, and set their order."]}, "run_times": {"this_property": ["Our DFT code, r²SCAN single point with Bader charges, 2 runs (40 atoms, 5×5×5 k-mesh, spin-polarised): 2.4 to 4.9 min each on 16 vCPUs."]}}